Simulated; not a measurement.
{"formula": "Ca2ZrVO6", "space_group": "P2_1/c", "property": "refractive index and optical absorption", "method": {"name": "r²SCAN+U by independent particles, moved to HSE06's gap, without excitons, local fields, phonons or spin–orbit coupling", "program": "dft", "known_error": "We have no test on magnets, and in our tests on 54 other crystals with direct gaps over 1.2 eV, it missed the refractive index measured below the gap by 3% on average."}, "notes": ["HSE06 can hold up moments and open a false gap in a compound that is really a metal, as many with one d electron or a mixed valence are.", "The onsets share the error of HSE06's gap. In our tests on seven magnetic oxides of Ti or V, HSE06's gap was 0.9 to 2.2 eV wider than the measured one.", "Coordinates of k are in the reciprocal axes of the conventional cell.", "The remaining notes are on the crystal's structure and ground state.", "r²SCAN+U can choose the wrong magnetic order, or give one to a crystal that really has none.", "A U can give moments to a compound with one d electron that really has none, as it does the metal SrVO₃, and VO₂, whose ions really pair."], "caution": "Some of these results are doubtful; see the notes after them.", "structure": {"cell": {"a": 5.444, "b": 5.554, "c": 9.528, "beta": 124.72}, "sites": [["Ca", "4e", 0.2596, 0.0469, 0.7493], ["Zr", "2a", 0, 0, 0], ["V", "2d", 0.5, 0, 0.5], ["O", "4e", 0.1685, 0.0284, 0.2569], ["O", "4e", 0.2578, 0.6984, 0.0478], ["O", "4e", 0.3579, 0.2194, 0.0457]], "relaxed_in": "r²SCAN+U (U = 1 eV on V)", "starting_structure": "a calculated one from the Alexandria database"}, "values": {"refractive_index_at_long_wavelengths": 2.15, "electronic_permittivity": 4.61, "refractive_index_at_589_nm": 2.25, "refractive_index_at_589_nm_by_polarisation": {"at 23° from a": 2.21, "at 11° from c": 2.27, "along b": 2.28}, "birefringence_at_long_wavelengths": 0.06, "birefringence_at_589_nm": 0.071, "abbe_number": null, "onset_of_direct_absorption_at_1_per_μm_eV": 2.74, "onset_above_band_gap_eV": 0.26, "onset_of_direct_absorption_at_10_per_μm_eV": 2.88, "direct_absorption_at_589_nm_per_μm": 0, "efficiency_of_an_ideal_solar_cell_0.5_μm_thick_by_direct_absorption_percent": 6.6}, "ground_state": {"method": "r²SCAN+U", "program": "dft", "energy_above_hull_meV_per_atom": 26, "magnetic_order": "ferromagnetic"}, "notes_on_the_results": {"notes": ["Every transition is moved up by 1.55 eV, which makes the least direct gap 2.57 eV, as in HSE06. The band gap in HSE06 is 2.48 eV, and without phonons nothing is absorbed between the two.", "The transition across r²SCAN+U's least direct gap, at a point near k = (0, 0, 0.44), is weak: its Kane energy 2|p|²/m is 0.02 eV, as a mean over polarisations. Several states lie at each end, and the Kane energy is summed over those at one end. The first transition at that point whose mean Kane energy is 1 eV or more lies 1.72 eV higher.", "Some polarisation reaches 1 per μm at 2.63 eV, and at 2.77 eV all of them do, a spread of 0.14 eV. The first polarisation lies nearly perpendicular to the ab plane and the last along b, 90° apart.", "Up to 10 eV, the mean ε₂, smoothed, has peaks of 3.2 at 3.0 eV, 3.7 at 5.3 eV and 6.1 at 8.0 eV.", "The mean index rises by 0.1553 from 656 to 486 nm, for an Abbe number of 8.1, which doesn't count, since the crystal absorbs at or near those wavelengths.", "Sunlight (AM1.5G) offers 6.5 mA/cm² above the band gap of 2.48 eV, of which a film 500 nm thick on a mirror, with no reflection at its front, absorbs 3.3 by direct transitions. With only the radiative loss of a perfect absorber with that gap, a film's efficiency would be 6.6%. That is as uncertain as the absorption near the edge.", "The shift exceeds the gap that it corrects, so the strength of the absorption near the edge is uncertain. Where that absorption is strong, the index is uncertain too, even at long wavelengths. In a magnet one shift for all transitions is crude, and those within an ion's own shell, which colour many such crystals, are missing."]}, "run_times": {"this_property": ["HSE06 single point with band energies (20 atoms, 36 k-points, bands at 9 k-points, spin-polarised): 97 s on 16 vCPUs (AMD EPYC).", "r²SCAN+U single point with independent-particle optics, 2 runs (20 atoms, 192 k-points, spin-polarised): 67 s (1 k-point for the optics, 66 empty bands) and 21 min (95 empty bands) on 16 vCPUs (AMD EPYC).", "Together these used 6.2 vCPU-hours."]}}